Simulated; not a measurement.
{"formula": "PuGa3", "space_group": "P6_3/mmc", "property": "relaxed structure and formation energy", "method": {"name": "r²SCAN", "program": "dft", "known_error": "On compounds of Pa to Cm in our tests, with or without rVV10, it missed over 50 measured formation enthalpies by 0.07 to 0.08 eV per atom and 147 volumes by 2.2% on average."}, "notes": ["A learned potential took the relaxation's first steps, and DFT finished it. No distortion of lower symmetry was looked for, except any that an order of spins or orbitals brings, so the crystal may be unstable against one.", "The hull is built from a list of measured and predicted phases of these elements, in the same method. Most of those were relaxed by a learned potential and then loosely by DFT, which in a few left the potential's cell as it was.", "In our tests the cohesive energies of Th to Cm missed by up to 1 eV per atom.", "The density takes Pu's mass number as 244.", "The states at the Fermi level are averaged over about 0.1 eV.", "A partly filled 5f shell has several states in r²SCAN, and a calculation can end in one that is up to 0.1 eV per atom above the lowest, with another gap and another ranking of the magnetic orders. In our tests, r²SCAN's volumes for metals with moments on plutonium ran from 6% too small to 10% too large.", "The moments on plutonium are the spins alone, without the orbital moment, which opposes the spin and is usually as large or larger. The real moments on plutonium, and their order, may be quite different, and in many such metals they vanish. With five 5f electrons plutonium's real moment is about 1 μB at most, and with six it is zero, so a larger spin here doesn't mean a larger real moment.", "Plutonium has no stable isotope, so this crystal is radioactive.", "DFT can miss strong correlation in the 5f bands of plutonium, so the real states at the Fermi level may be quite different.", "r²SCAN can give a metal moments that are too large, or that the real one lacks, and can choose the wrong order."], "caution": "Some of these results are doubtful; see the notes after them.", "values": {"formation_energy_eV_per_atom": -0.475, "energy_above_hull_meV_per_atom": 0, "cohesive_energy_eV_per_atom": 3.41, "band_gap_eV": 0.0, "states_at_fermi_level_per_eV_per_atom": 0.67, "unenhanced_sommerfeld_coefficient_mJ_per_K2_per_mol_of_atoms": 1.58, "density_g_per_cm3": 9.65, "volume_Å3_per_atom": 19.49, "magnetic_order": "antiferromagnetic", "kind_of_order_is_decided_in_this_method": true, "net_moment_μB_per_formula_unit": 0.0, "formation_energy_with_spin_orbit_eV_per_atom": -0.466, "band_gap_with_spin_orbit_eV": 0.0, "states_at_fermi_level_with_spin_orbit_per_eV_per_atom": 0.98, "dimensions_of_bonding": 3, "is_polar": false, "nearest_neighbours_Å": {"Ga–Ga": 2.77, "Pu–Ga": 3.04}, "neighbours": {"Pu": "12 Ga (6 at 3.04 and 6 at 3.16 Å) [anticuboctahedron]", "Ga": "6 Ga (4 at 2.77 and 2 at 2.78 Å) and 4 Pu (2 at 3.04 and 2 at 3.16 Å)"}, "lowest_mixture_of_other_formulas": [{"formula": "Pu3Ga11", "space_group": "Immm", "share_of_atoms": 0.7, "formation_energy_eV_per_atom": -0.43, "structure_is_from": "Alexandria"}, {"formula": "PuGa2", "space_group": "P6/mmm", "share_of_atoms": 0.3, "formation_energy_eV_per_atom": -0.542, "structure_is_from": "the Materials Project"}], "energy_above_that_mixture_meV_per_atom": -11}, "measured": ["The measured magnetic order is antiferromagnetic, by magnetic measurements, at low temperature (quoted by Rudin, arXiv:1307.0762, 2013).", "The measured Néel temperature is 24 K, by magnetic measurements (quoted by Rudin, arXiv:1307.0762, 2013).", "The measured Sommerfeld coefficient is 220 mJ/K² per mole of formula units, by specific heat measurements (quoted by Rudin, arXiv:1307.0762, 2013).", "A real order can be non-collinear, or repeat over a longer distance than any of the few arrangements that are calculated.", "Measured: Sommerfeld coefficient 55 mJ/(K² mol of atoms) (by specific heat measurements).", "Measured: band gap 0 eV (hexagonal, Ni3Sn type, a metal, no gap).", "Measured: density 9.48 g/cm³ (Ni3Sn type, X-ray)."], "structure": {"cell": {"a": 6.31, "c": 4.523}, "sites": [["Pu", "2c", "1/3", "2/3", 0.25], ["Ga", "6h", 0.8531, 0.7062, 0.25]], "relaxed_in": "r²SCAN", "before_relaxation": {"source": "a calculated one from the Materials Project", "space_group": "P6_3/mmc", "cell": {"a": 6.291, "c": 4.532}, "sites": [["Pu", "2c", "1/3", "2/3", 0.25], ["Ga", "6h", 0.8535, 0.707, 0.25]]}}, "notes_on_the_results": {"notes": ["The values with spin–orbit coupling rest on a further run, with no atom moved and the spins started along c. All the others leave it out. With Pa to Cm we haven't tested the coupling's effect on the formation energy, which can differ much between functionals. The coupling's change in the states at the Fermi level is so large that it may come from a sharp peak in the density of states, and is then unreliable.", "The formation energy is relative to distorted δ-Pu (not its usual form, antiferromagnetic in r²SCAN, unlike the real metal) and α-Ga.", "Another structure of this formula, in space group R-3m, lies 5 meV per atom above the crystal, which counts as a tie, and has nearly the same volume.", "The relaxed crystal is itself among the listed phases, one from the Materials Project, and the Materials Project or the COD lists a sample in its space group.", "In its magnetic order, a distortion strains the crystal by up to 0.4% and shifts atoms by up to 0.02 Å, which is averaged out in the structure that is given."]}, "run_times": {"relaxation_and_ground_state": ["r²SCAN single point, 12 runs (spin-polarised): from 17 s (8 atoms, 80 k-points) to 8.1 min (16 atoms, 216 k-points, light settings) on 4 vCPUs, summing to 26 min.", "r²SCAN single point (16 atoms, 240 k-points, spin-polarised, light settings): 2.2 min on one H100 GPU.", "r²SCAN relaxation (8 atoms, 288 k-points, spin-polarised, 6 steps): 29 s on 16 vCPUs (AMD EPYC).", "r²SCAN relaxation, 2 runs (spin-polarised): 3.0 min (16 atoms, 120 k-points, 5 steps) and 4.2 min (8 atoms, 704 k-points, 6 steps) on 4 vCPUs.", "r²SCAN single point, with its SCF unconverged (16 atoms, 240 k-points, spin-polarised, light settings): 33 min on 4 vCPUs (Intel Xeon Platinum 8175M).", "r²SCAN single point with band energies (16 atoms, 288 k-points, bands at 165 k-points, spin-polarised): 3.7 min on 4 vCPUs (AMD EPYC 9R45).", "r²SCAN single point with density of states (16 atoms, 64 k-points, 512-point k-mesh for the density of states, spin-polarised): 2.1 min on 4 vCPUs (Intel Xeon Platinum 8488C).", "r²SCAN+SOC single point with density of states (16 atoms, 64 k-points, 512-point k-mesh for the density of states): 34 s on one H100 GPU.", "Together these used 4.9 vCPU-hours and 2.8 min of an H100."]}}